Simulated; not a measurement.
{"fragment": "Si2H6", "formula": "Si2H6", "face": "Ru(10-15)", "about": "Part of a network of reactions for the thermal atomic layer deposition of Ru on itself. The slab was cut from the crystal at rev-vdW-DF2's lattice (a = 2.711, c = 4.276 Å), and is 7.2 Å thick, with its lowest 50% of atoms held. It has narrow (0001) terraces, between steps of both close-packed sorts. In rev-vdW-DF2's tests of this slab with Cl, CO and an adatom, a finer k-mesh than the energies' moved an energy of adsorption by up to 0.01 eV (0.6%), a wider cell (where the site was the same) by 0.01 eV (0.6%), and more held layers by 0.13 eV (7.0%), where the percentages are of those energies' mean size.", "method": "Plane-wave PAW DFT. rev-vdW-DF2 made the structures and vibrations, from starts that learned potentials proposed, and r²SCAN+rVV10, optB88-vdW and RPBE are single points on those structures. optB88-vdW is close kin to rev-vdW-DF2, so their agreement shows little, and RPBE has no dispersion, so it binds large fragments too weakly. A star marks what is adsorbed. Each fragment is alone in its cell on a clean face, where a film that grows is crowded and rough. Energies are electronic, with no zero-point energy unless they say so. The slab is Ru80, with its lowest 40 atoms held, in a cell of 1.35 nm² by 25 Å, with a dipole correction. Its k-mesh is 2×2 shifted for structures and 3×3 for energies, which are extrapolated from a Gaussian smearing of 0.2 eV. Each energy had a search for lower electronic states. rev-vdW-DF2's also tested for a magnet, and the other methods have spin only where it found one. Free molecules and solids were relaxed in rev-vdW-DF2 too, in cells and meshes of their own, and each method has one cutoff for them and the slab. Atoms count as bonded within 1.22 times the sum of their covalent radii plus 0.1 Å, and hollows of different stacking aren't told apart. Wavenumbers are with the slab held still, so by the reduced mass the stretch of a bond to one of its atoms is too low, by up to about half where that atom is much the lighter.", "search": "The learned potential PET-MAD relaxed 40 starts, which were made by bringing the free molecule down onto the face, so a form that lies behind a barrier isn't among them. Another learned potential relaxed 96 more starts. DFT relaxed 2 of the proposed structures.", "known_errors": ["Against 9 binding energies of H, O and small molecules on Ru, Rh and Ir, derived from measurements, the mean absolute error was 0.33 eV (29% of the mean size) in rev-vdW-DF2, 0.49 (43%) in r²SCAN+rVV10, 0.33 (29%) in optB88-vdW and 0.29 (25%) in RPBE. In rev-vdW-DF2, all of them were too strong. RPBE's error is mostly that of NH₃ and two alkanes, which it binds too weakly or not at all. In rev-vdW-DF2, 7 differences between them of over 0.2 eV (0.61 on average) were 25% off, and 100% had the right sign. So rev-vdW-DF2 missed our pass mark (0.2 eV and 25%, with differences under 50% off and 85% right in sign). Trends between faces are barely tested. No measured case had a halogen, a precursor or a large ligand, or was on Mo or a compound.", "A random 75 early fragments were searched again, about three times as hard and from another seed. In rev-vdW-DF2 that found a state over 0.1 eV lower (3% of a mean formation energy) in 6 of them, by at most 0.8 eV. The larger ones among them had had about 50 to 65 starts on PET-MAD, where later ones have 112."], "first_starts_that_became_something_else_on_PET-MAD": {"SiH2SiH2* + 2 H*": 14, "SiHSiH* + 4 H*": 6, "2 SiH2* + 2 H*": 4, "SiH2* + SiH* + 3 H*": 4, "others": 12}, "outcome": "No minimum was found in which it stays whole. In rev-vdW-DF2 the lowest of its starts relaxed to SiHSiH* + 4 H*.", "run_times": ["a search for a fragment's poses with the learned potential PET-MAD (88 atoms): 256 s on 16 vCPUs (Intel Xeon).", "relaxations with a learned potential, and not DFT (88 atoms): 25 s on one shared H100.", "rev-vdW-DF2 relaxation of a slab, 3 runs (80 to 88 atoms): 45 to 815 s each on 16 vCPUs (AMD EPYC, Intel Xeon).", "rev-vdW-DF2 single point on a slab, with a search for lower electronic states, 2 runs (80 atoms): 31 to 407 s each on 16 vCPUs (AMD EPYC).", "r²SCAN+rVV10 single point on a slab, with a search for lower electronic states (80 atoms): 170 s on 16 vCPUs (AMD EPYC).", "optB88-vdW single point on a slab, with a search for lower electronic states (80 atoms): 45 s on 16 vCPUs (AMD EPYC).", "RPBE single point on a slab, with a search for lower electronic states (80 atoms): 39 s on 16 vCPUs (AMD EPYC)."]}